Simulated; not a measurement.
{"formula": "La2Cu3ZnGa4", "space_group": "P-4m2", "property": "relaxed structure and formation energy", "method": {"name": "r²SCAN", "program": "dft", "known_error": "On alloys and other crystals with few anions or none in our tests, it missed measured formation enthalpies by 0.05 eV per atom and volumes by 1.5% on average. Its competing phases and elements may have used any of our builds. Put on one zero, their energies agreed within 0.13 meV per atom in nine of ten, but about one magnetic run in fifty ended in another state."}, "notes": ["A learned potential took the relaxation's first steps, and DFT finished it. No distortion of lower symmetry was looked for, except any that an order of spins or orbitals brings, so the crystal may be unstable against one.", "The hull is built from a list of measured and predicted phases of these elements, in the same method. Most of those were relaxed by a learned potential and then loosely by DFT, which in a few left the potential's cell as it was.", "In our tests the cohesive energies of 22 transition metals missed by 0.4 eV per atom on average, and a compound carries its elements' errors in proportion.", "The states at the Fermi level are averaged over about 0.1 eV.", "A label such as Cu1 counts that element's sites, in the structure's order.", "The formation energy is relative to double hcp La, fcc Cu, hcp Zn and α-Ga.", "Our list of phases has no other structure of this formula, so none was compared."], "values": {"formation_energy_eV_per_atom": -0.509, "energy_above_hull_meV_per_atom": 13, "cohesive_energy_eV_per_atom": 3.75, "band_gap_eV": 0.0, "states_at_fermi_level_per_eV_per_atom": 0.49, "unenhanced_sommerfeld_coefficient_mJ_per_K2_per_mol_of_atoms": 1.16, "density_g_per_cm3": 7.26, "volume_Å3_per_atom": 18.59, "magnetic_order": "none", "dimensions_of_bonding": 3, "is_polar": false, "nearest_neighbours_Å": {"Cu–Ga": 2.45, "Zn–Ga": 2.53, "La–Ga": 3.24}, "neighbours": {"La": "8 Ga (4 at 3.24 and 4 at 3.33 Å), 6 Cu (4 at 3.27 and 2 at 3.33 Å) and 2 Zn at 3.33 Å", "Cu1": "4 Ga at 2.53 Å, 4 Zn at 3.02 Å and 4 La at 3.33 Å [distorted cuboctahedron]", "Cu2": "5 Ga (1 at 2.45 and 4 at 2.49 Å) and 4 La at 3.27 Å", "Zn": "4 Ga at 2.53 Å, 4 Cu at 3.02 Å and 4 La at 3.33 Å [distorted cuboctahedron]", "Ga1 and Ga2": "4 Cu at 2.49 Å, 4 Ga at 3.02 Å and 4 La at 3.33 Å", "Ga3": "3 Cu (1 at 2.45 and 2 at 2.53 Å), 2 Zn at 2.53 Å and 4 La at 3.24 Å"}, "shortest_distances_of_other_pairs_Å": {"Cu–Cu": 3.97}, "lowest_mixture_of_other_formulas": [{"formula": "LaGa2", "space_group": "P6/mmm", "share_of_atoms": 0.6, "formation_energy_eV_per_atom": -0.819, "structure_is_from": "the Materials Project"}, {"formula": "Cu3Zn", "space_group": "Pm-3m", "share_of_atoms": 0.4, "formation_energy_eV_per_atom": -0.076, "structure_is_by_analogy": true}], "energy_above_that_mixture_meV_per_atom": 13}, "structure": {"cell": {"a": 4.264, "c": 10.222}, "sites": [["La", "2g", 0, 0.5, 0.25], ["Cu", "1a", 0, 0, 0], ["Cu", "2g", 0, 0.5, 0.6265], ["Zn", "1b", 0.5, 0.5, 0], ["Ga", "1c", 0.5, 0.5, 0.5], ["Ga", "1d", 0, 0, 0.5], ["Ga", "2g", 0, 0.5, 0.8667]], "relaxed_in": "r²SCAN", "before_relaxation": {"source": "a calculated one from the Alexandria database", "space_group": "P-4m2", "cell": {"a": 4.322, "c": 10.18}, "sites": [["La", "2g", 0, 0.5, 0.2483], ["Cu", "1a", 0, 0, 0], ["Cu", "2g", 0, 0.5, 0.6263], ["Zn", "1b", 0.5, 0.5, 0], ["Ga", "1c", 0.5, 0.5, 0.5], ["Ga", "1d", 0, 0, 0.5], ["Ga", "2g", 0, 0.5, 0.8663]]}}, "notes_on_the_results": {"notes": ["No lower state came from starting with parallel or opposed spins."]}, "run_times": {"relaxation_and_ground_state": ["The learned potential PET-MAD, first guess at the structure, which DFT may not use (10 atoms): 14 s on 4 vCPUs (AMD EPYC).", "r²SCAN single point, 8 runs (10 atoms): from 11 s (192 k-points, light settings) to 30 s (192 k-points, spin-polarised, light settings) on 4 vCPUs (AMD EPYC), summing to 2.6 min.", "r²SCAN single point, 4 runs (20 atoms, spin-polarised, light settings): from 22 s (98 k-points) to 29 s (96 k-points) on 16 vCPUs (AMD EPYC), summing to 98 s.", "r²SCAN relaxation (10 atoms, 196 k-points, 5 steps): 24 s on 4 vCPUs (AMD EPYC).", "r²SCAN single point with band energies (10 atoms, 256 k-points, bands at 126 k-points): 17 s on 16 vCPUs (AMD EPYC).", "Together these used 44 vCPU-minutes."]}}